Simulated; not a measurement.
{"formula": "Ni14IrZn", "space_group": "Amm2", "property": "Mössbauer parameters", "of": {"nucleus": "193Ir"}, "method": {"name": "r²SCAN", "program": "dft", "known_error": "These runs use the DFT code's usual PAW data, as the ground state did."}, "notes": ["The hyperfine field rests on the calculated magnetic order, leaves out its orbital and dipolar parts, which can be as large, and isn't given as a value. It has hardly been tested at this nucleus, and may be several times off.", "Spin–orbit coupling is left out, which can move the gradients at and beside Ir. In our tests it moved some heavy elements' by next to nothing, and Bi's in Bi₂Se₃ by over half.", "The gradients are those of the magnetic state, whose order, uneven filling of the orbitals or slight distortion can give a site a gradient or an asymmetry that the structure's symmetry forbids.", "Where the asymmetry is near 1, the signs and Vzz's axis say little.", "The remaining notes are on the crystal's structure and ground state.", "r²SCAN can give a metal moments that are too large, or that the real one lacks, and can choose the wrong order."], "values": {"sites": {"Ir": {"isomer_shift_mm_per_s": 0.94, "quadrupole_splitting_mm_per_s": 0.45, "Vzz_1e21_V_per_m2": 2.52, "asymmetry": 1.0, "contact_hyperfine_field_T": null}}}, "structure": {"cell": {"a": 8.141, "b": 4.991, "c": 8.643}, "sites": [["Ni", "2a", 0, 0, 0], ["Ni", "2a", 0, 0, 0.5005], ["Ni", "4c", 0.2461, 0, 0.1667], ["Ni", "4c", 0.2468, 0, 0.6659], ["Ni", "4d", 0, 0.2511, 0.2492], ["Ni", "4e", 0.5, 0.2487, 0.5829], ["Ni", "8f", 0.2447, 0.251, 0.9178], ["Ir", "2b", 0.5, 0, 0.8326], ["Zn", "2b", 0.5, 0, 0.333]], "relaxed_in": "r²SCAN", "starting_structure": "a calculated one from the Alexandria database"}, "ground_state": {"method": "r²SCAN", "program": "dft", "energy_above_hull_meV_per_atom": 34, "magnetic_order": "ferromagnetic"}, "notes_on_the_results": {"notes": ["The parameters are for atoms at rest. Velocities are for the γ ray of 73 keV. The splitting has the sign of eQVzz, for the ground level's tabulated quadrupole moment Q of +751 mb (Stone, IAEA, INDC(NDS)-0833, 2021).", "At Ir, a coarser mesh of k-points changes the quadrupole splitting by 0.03 mm/s.", "At Ir the asymmetry is so near 1 that the quadrupole splitting and Vzz have no sign.", "At Ir the calculation gives a contact hyperfine field of −43.6 T, counted as positive along the crystal's net spin moment.", "By Löwdin's projections in the DFT code, Ir's d orbitals hold 8.22 electrons, and dxy + dx²−y² − (dxz + dyz)/2 − dz² is −0.12, with z along the axis of Vzz. These counts move charge from anions to cations, so they compare only between sites with like neighbours, and to about 0.03 electron. A positive imbalance makes Vzz more positive, but uneven p orbitals, which aren't counted, often outweigh it.", "The isomer shift is against Ir metal, from the density at the nucleus by a straight line that is fitted to the measured shifts of 7 sites. So few sites make the known error itself unsure, and five of them are complex ions, which we calculated in salts of our own choice."]}, "run_times": {"this_property": ["r²SCAN single point with electric field gradients (16 atoms, 1,024 k-points, spin-polarised): 6.2 min on 16 vCPUs (Intel Xeon).", "r²SCAN single point with electric field gradients on a coarser k-mesh as a check (16 atoms, 480 k-points, spin-polarised): 4.5 min on 16 vCPUs (Intel Xeon).", "r²SCAN single point (16 atoms, 1,200 k-points, spin-polarised): 5.5 min on 16 vCPUs (AMD EPYC).", "Together these used 4.3 vCPU-hours."]}}